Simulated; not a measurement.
{"formula": "TaFeRhZn", "space_group": "F-43m", "property": "plasma frequency and Fermi velocity", "method": {"name": "r²SCAN", "program": "The DFT code and BoltzTraP2 26.3.1", "known_error": "In our tests on 28 metals, its plasma frequencies missed the measured ones by 13% in the median and were mostly too high, most of all in the magnets Fe and FeSn, at 1.7 and 2.6 times the measured."}, "notes": ["BoltzTraP2 interpolated the bands from 432 irreducible k-points. The sums over the Fermi surface are at 300 K, without spin–orbit coupling, averaged over magnetic domains. The plasma frequency is Drude's, unscreened. All electrons are taken to have one mean free path λ, which isn't calculated. Correlations that make electrons heavier are left out.", "These are the figures of the magnetic order that is given, and can change much with that order.", "The remaining notes are on the crystal's structure and ground state.", "r²SCAN puts the magnetic metals Cr, Fe and Co too low in energy beside many of their compounds, so one that has been made can seem unstable, most of all where that element is among its competing phases.", "r²SCAN can give a metal moments that are too large, or that the real one lacks, and can choose the wrong order."], "caution": "The crystal's structure or ground state is in some doubt; see the notes after the results.", "values": {"plasma_frequency_eV": 2.11, "rms_fermi_velocity_1e5_m_per_s": 2.04, "resistivity_times_mean_free_path_1e-16_ohm_m2": 25.9}, "structure": {"cell": {"a": 6.065}, "sites": [["Ta", "4a", 0, 0, 0], ["Fe", "4c", 0.25, 0.25, 0.25], ["Rh", "4d", 0.75, 0.75, 0.75], ["Zn", "4b", 0.5, 0.5, 0.5]], "relaxed_in": "r²SCAN", "starting_structure": "a calculated one from the Open Quantum Materials Database"}, "ground_state": {"method": "r²SCAN", "program": "dft", "energy_above_hull_meV_per_atom": 98, "magnetic_order": "antiferromagnetic"}, "notes_on_the_results": {"notes": ["On their own k-mesh, these sums have 0.57 states per eV and atom at the Fermi level.", "The remaining notes are on the crystal's structure and ground state.", "In its magnetic order, a distortion strains the crystal by up to 1.1%, which is averaged out in the structure that is given."]}, "run_times": {"this_property": ["r²SCAN single point with band energies, 5 runs (8 atoms, 768 k-points, spin-polarised): from 17 s (bands at 75 k-points) to 36 s (bands at 320 k-points) on 16 vCPUs (AMD EPYC), summing to 2.5 min.", "BoltzTraP2, band interpolation and Boltzmann transport, 3 runs (8 atoms, 12 bands): from 4 s (432 irreducible k-points) to 6 s (180 irreducible k-points) on 4 vCPUs (AMD EPYC), summing to 15 s.", "Together these used 40 vCPU-minutes."]}}